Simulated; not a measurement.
{"formula": "Sn4Te3S", "space_group": "Pmn2_1", "property": "Bader charges", "method": {"name": "r²SCAN+rVV10, with Bader's analysis of the density", "program": "our DFT code", "known_error": "In our tests on over 100 crystals, our DFT code's and VASP's mean charges of an element differed by 0.01 e in the median, and by about 0.3 e at most, in perchlorates, where our DFT code's match a calculation with all the electrons."}, "notes": ["Sites are numbered by element in the order of the structure's list, and are given only where an element's atoms differ by 0.05 e or more.", "A Bader charge is not an oxidation state: in a salt it's usually smaller, and in an alloy it also counts how the atoms share the space.", "Our own script averages the atoms' charges, and gives any maximum of the density on a bond between two like atoms of a non-metal or metalloid to those atoms.", "The values leave out spin–orbit coupling.", "The remaining notes are on the crystal's structure and ground state.", "The ground state's two gaps alone don't show whether spin–orbit coupling has inverted the bands."], "caution": "The crystal's structure or ground state is in some doubt; see the notes after the results.", "values": {"mean_charges_e": {"Sn": 0.76, "Te": -0.68, "S": -1.01}, "charges_of_unlike_sites_e": {"Sn1": 0.79, "Sn2": 0.79, "Sn3": 0.74}, "mean_basin_volumes_Å3": {"Sn": 25.9, "Te": 37.6, "S": 29.9}}, "structure": {"cell": {"a": 12.424, "b": 6.296, "c": 6.294}, "sites": [["Sn", "2a", 0, 0.2056, 0], ["Sn", "2a", 0, 0.7651, 0.4508], ["Sn", "4b", 0.2412, 0.7493, 0.9994], ["Te", "2a", 0, 0.2493, 0.5093], ["Te", "4b", 0.2498, 0.7504, 0.507], ["S", "2a", 0, 0.7854, 0.03]], "relaxed_in": "r²SCAN+rVV10", "starting_structure": "a calculated one from the Alexandria database"}, "ground_state": {"method": "r²SCAN+rVV10", "program": "our DFT code", "energy_above_hull_meV_per_atom": 48, "magnetic_order": "none"}, "notes_on_the_results": {"notes": ["The remaining notes are on the crystal's structure and ground state.", "Another structure of this formula, one from Alexandria in space group R-3m, lies 10 meV per atom below the crystal.", "In r²SCAN+rVV10, a gap as narrow as this crystal's is often half the real one, or less."]}, "run_times": {"this_property": ["Our DFT code, r²SCAN+rVV10 single point with Bader charges (16 atoms, 72 k-points): 81 s on 4 vCPUs (AMD EPYC)."]}}